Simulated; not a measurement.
{"step": "Al(CH3CH(CH2)CH3)(CH3)* → Al(CH3CH(CH2)CH3)* + CH3*", "abbreviations": {"CH3CH(CH2)CH3": "isobutyl, C4H9"}, "face": "D0₂₃-ZrAl₃(110)", "about": "Part of a network of reactions for the thermal atomic layer deposition of ZrAl3 on itself. The slab was cut from the crystal at rev-vdW-DF2's lattice (a = 4.007, c = 17.296 Å), and is 8.6 Å thick, with its lowest 57% of atoms held and Al outermost. In rev-vdW-DF2 it had the lowest surface energy of 26 endings of 5 low-index faces that aren't polar, each in its smallest cell, at chemical potentials midway between those of the film's equilibria with its two neighbouring solids. In rev-vdW-DF2's tests of this slab with Cl, CO and an adatom, a finer k-mesh than the energies' moved an energy of adsorption by up to 0.03 eV (1.9%), a wider cell (where the site was the same) by 0.01 eV (0.7%), and more held layers by 0.05 eV (3.6%), where the percentages are of those energies' mean size. The film is taken to be this form of the crystal, though it may grow in another, or be amorphous.", "method": "Plane-wave PAW DFT in our DFT code. rev-vdW-DF2 made the structures and vibrations, from starts that learned potentials proposed, and r²SCAN+rVV10, optB88-vdW and RPBE are single points on those structures. optB88-vdW is close kin to rev-vdW-DF2, so their agreement shows little, and RPBE has no dispersion, so it binds large fragments too weakly. A star marks what is adsorbed. Each fragment is alone in its cell on a clean face, where a film that grows is crowded and rough. Energies are electronic, with no zero-point energy unless they say so. The slab is Al66Zr18, with its lowest 48 atoms held, in a cell of 1.47 nm² by 27.5 Å, with a dipole correction. Its k-mesh is 2×2 shifted for structures and 3×3 shifted for energies, which are extrapolated from a Gaussian smearing of 0.2 eV. Each energy had a search for lower electronic states. rev-vdW-DF2's also tested for a magnet, and the other methods have spin only where it found one. Wavenumbers are with the slab held still, so by the reduced mass the stretch of a bond to one of its atoms is too low, by up to about half where that atom is much the lighter. Reactants and products are each at their lowest found, and apart, from runs that aren't among those timed here. Atoms count as bonded within 1.22 times the sum of their covalent radii plus 0.1 Å, and hollows of different stacking aren't told apart.", "search": "The learned potential PET-MAD began 18 scans and 40 guesses with the bonds half made, and refined the lowest, which it also tried at 24 other places. Another learned potential climbed from 32 copies of the lowest tops. DFT tried 4 of the lowest paths, and a lower one may exist. Moves between sites and conformers are taken to be faster than the step. One calculator jumped between all these structures, which is the likely cause of any warning on its trajectory's energy.", "known_errors": ["Against 15 barriers of small molecules on Ru, Rh, Ir and NiAl, derived from measurements (three are those of functionals that match molecular beams, one of them RPBE), the mean absolute error was 0.41 eV (46% of the mean size) in rev-vdW-DF2, 0.50 (55%) in r²SCAN+rVV10, 0.35 (39%) in optB88-vdW and 0.16 (18%) in RPBE. On average rev-vdW-DF2 put the 7 from the gas 0.56 eV (77%) too low, the 5 splittings on the surface 0.29 eV (31%) too low and the 3 recombinations 0.28 eV (22%) too high. In rev-vdW-DF2, 29 differences between them of over 0.2 eV (0.87 on average) were 58% off, and 86% had the right sign. So rev-vdW-DF2 missed our pass mark (0.2 eV and 25%, with differences under 50% off and 85% right in sign). RPBE met it. Trends between faces are barely tested. No measured case had a halogen, a precursor or a large ligand, or was on Mo or a silicide.", "In all 26 whole reactions that were checked against tabulated enthalpies (of metal halides, carbonyls and RuO₄), all four methods put the way from the gaseous precursor to the film too far uphill, by a mean 1.6 to 1.9 eV a molecule (47% to 57% of the mean size). Their spread doesn't show this error, and how it's shared among the steps is unknown.", "A random 162 steps were searched again on PET-MAD alone, about three times as hard and from another seed. In rev-vdW-DF2 its top was over 0.1 eV lower (about 14% of a typical barrier) in 24, and that much higher in 11. Only 10 of the lower ones were converged saddles that lead to the products, and those were at most 0.5 eV lower.", "As a test of the program alone, VASP made r²SCAN+rVV10 single points on the same structures for 1099 steps of smaller fragments without spin. Its barriers differed from our DFT code's by a mean 0.004 eV (0.6% of their mean size), and by at most 0.03."], "outcome": "On the lowest proposed path DFT found no saddle, and its start relaxed straight to the products. The top is no stationary point: DFT relaxed it with its reacting coordinates held where PET-MAD's path was highest, and with springs on any other bond within the adsorbate that was about to part.", "top_above_the_reactants_eV": {"rev-vdW-DF2": -0.02, "r²SCAN+rVV10": -0.03, "optB88-vdW": -0.02, "RPBE": -0.03, "range": "0.01 eV, of values near zero (0.01 eV without RPBE)"}, "reaction_energy_eV": {"rev-vdW-DF2": -0.05, "r²SCAN+rVV10": 0.01, "optB88-vdW": -0.07, "RPBE": -0.22, "range": "0.23 eV, of values near zero (0.08 eV without RPBE)", "signs": "too near zero to tell"}, "rates": {"about": "By transition-state theory, at kT/h over the highest in free energy of the top and the two sides, with no tunnelling, diffusion or count of equivalent paths. Where two fragments meet, a constant is per site, and is to be multiplied by both coverages. The adsorbate's atoms vibrate harmonically on a rigid slab, with imaginary modes and those under 50 cm⁻¹ raised to that, which understates the entropy of what is loosely bound.", "°C": [200, 300, 400], "forward": {"rev-vdW-DF2_zero_point_change_to_the_top_eV": 0.0, "rev-vdW-DF2_prefactor_over_the_top_at_300_°C_per_s": "2.5e+12", "log10_rate_constant_per_s": {"rev-vdW-DF2": [12.6, 12.5, 12.5], "r²SCAN+rVV10": [12.7, 12.6, 12.6], "optB88-vdW": [12.6, 12.6, 12.5], "RPBE": [12.7, 12.7, 12.6], "range": [0.1, 0.2, 0.1], "range_without_RPBE": [0.1, 0.1, 0.1]}}, "backward": {"rev-vdW-DF2_zero_point_change_to_the_top_eV": 0.01, "rev-vdW-DF2_prefactor_over_the_top_at_300_°C_per_s": "2.9e+11", "log10_rate_constant_per_s": {"rev-vdW-DF2": [11.0, 11.1, 11.1], "r²SCAN+rVV10": [11.8, 11.7, 11.7], "optB88-vdW": [10.9, 11.0, 11.0], "RPBE": [9.4, 9.7, 10.0], "range": [2.4, 2.0, 1.7], "range_without_RPBE": [0.9, 0.7, 0.7]}}}, "in_rev-vdW-DF2": {"apart": {"Al(CH3CH(CH2)CH3)(CH3)*": "Al to 3 Al and 1 Zr; C to 1 Al", "Al(CH3CH(CH2)CH3)*": "Al to 4 Al and 1 Zr", "CH3*": "C to 1 Al"}, "along_the_path": {"top": {"eV_against_the_top_on_the_structures_mesh": 0.0, "parting_Al1–C15_Å": 2.5, "bonded": "Al to 3 Al and 1 Zr; C to 1 Al"}, "after": {"eV_against_the_top_on_the_structures_mesh": -0.13, "parting_Al1–C15_Å": 3.34, "bonded": "Al to 4 Al and 1 Zr; C to 1 Al"}}, "at_the_top": {"bonds_to_the_slab_Å": {"Al1–Al(s)": [2.69, 2.93, 3.07], "Al1–Zr(s)": [2.76], "C15–Al(s)": [2.08]}, "own_bonds_Å": {"Al1–C2": 2.0, "C2–C5": 1.54, "C5–C7": 1.53, "C5–C11": 1.53, "Al1–C15": 2.5}, "bader_charge_e": -0.68, "bader_charges_e": {"Al1": 0.84, "C2": -0.67, "C5": 0.09, "C7": 0.01, "C11": 0.02, "C15": -0.82}, "work_function_eV": {"clean": 4.21, "with_it": 3.94}, "d_band_centre_of_the_bonded_atoms_when_clean_eV": 1.24, "largest_move_of_a_slab_atom_Å": 0.18, "wavenumbers_cm-1": "41i 39 53 68 86 100 130 163 196 215 225 264 297 345 368 407 477 531 575 638 664 786 898 939 942 996 1008 1153 1160 1178 1184 1287 1313 1344 1361 1381 1394 1399 1425 1437 1443 1452 2872 2892 2897 2898 2900 2942 2956 2964 2972 2991 3000 3004", "structure_Å": "Al1 0.00 0.00 1.28; C2 -0.79 0.33 3.09; H3 -1.56 1.11 2.94; H4 -0.01 0.79 3.71; C5 -1.43 -0.86 3.84; H6 -1.80 -0.48 4.81; C7 -2.65 -1.41 3.08; H8 -3.14 -2.21 3.65; H9 -3.39 -0.62 2.88; H10 -2.34 -1.84 2.11; C11 -0.43 -1.98 4.13; H12 -0.07 -2.43 3.19; H13 -0.90 -2.78 4.72; H14 0.44 -1.61 4.69; C15 2.31 -0.22 2.21; H16 3.37 -0.49 2.36; H17 1.76 -0.88 2.90; H18 2.22 0.82 2.56; Zr(s) -0.14 -0.09 -1.48; Al(s) 2.37 -0.59 0.16; Al(s) 0.36 -2.61 0.01; Al(s) -0.73 2.53 -0.30"}}, "notes": ["In r²SCAN+rVV10, RPBE the top lies below the reactants or the products, so the barrier is only the rise to the higher of those."], "run_times": ["a search for a fragment's poses with the learned potential PET-MAD (102 atoms): 1,242 s on 16 vCPUs (Intel Xeon).", "a search for a step's saddles with the learned potential PET-MAD (102 atoms): 1,470 s on 16 vCPUs (Intel Xeon).", "rev-vdW-DF2 search for a saddle and its ends in our DFT code, with the learned potential PET-MAD choosing the steps, 2 runs (102 atoms): 124 to 1,043 s each on 16 vCPUs (AMD EPYC).", "rev-vdW-DF2 relaxation of a slab in our DFT code (84 atoms): 34 s on 16 vCPUs (Intel Xeon).", "rev-vdW-DF2 single point on a slab in our DFT code, with a search for lower electronic states, 3 runs (84 to 102 atoms): 20 to 468 s each on 16 vCPUs (AMD EPYC, Intel Xeon).", "r²SCAN+rVV10 single point on a slab in our DFT code, with a search for lower electronic states, 2 runs (84 to 102 atoms): 112 to 180 s each on 16 vCPUs (AMD EPYC, Intel Xeon).", "optB88-vdW single point on a slab in our DFT code, with a search for lower electronic states, 2 runs (84 to 102 atoms): 71 to 78 s each on 16 vCPUs (AMD EPYC, Intel Xeon).", "RPBE single point on a slab in our DFT code, with a search for lower electronic states, 2 runs (84 to 102 atoms): 30 to 31 s each on 16 vCPUs (AMD EPYC).", "searches for saddles and their ends with a learned potential, and not DFT (102 atoms): 37 s on one shared H100.", "rev-vdW-DF2 force constants of an adsorbate by finite differences in our DFT code, 3 runs (102 atoms): 716 to 1,400 s each on 16 vCPUs (AMD EPYC, Intel Xeon)."]}